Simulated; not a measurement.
{"formula": "Ce2Pd2Cd", "space_group": "P4/mbm", "property": "magnetic ground state among collinear orders", "method": {"name": "r²SCAN", "program": "dft", "known_error": "On compounds of Ce, Yb and the actinides in our tests, it told rightly whether a magnet has a net moment or is an antiferromagnet in 29 of 41, and gave moments to 30 of 43 that have no magnetic order."}, "notes": ["The moments are spins alone, and a site's is that within a sphere whose radius is about 0.4 of its atom's shortest bond.", "r²SCAN leaves the 4f electron of trivalent Ce at the Fermi level, which can make an insulator a metal. A partly filled 4f shell has several states in r²SCAN, and a calculation can end in one that is up to 0.1 eV per atom above the lowest.", "r²SCAN can give a metal moments that are too large, or that the real one lacks, and can choose the wrong order.", "The moment on Ce is the spin alone, without the orbital moment, which opposes the spin and is usually larger."], "caution": "Some of these results are doubtful; see the notes after them.", "values": {"magnetic_order": "antiferromagnetic", "kind_of_order_is_decided_in_this_method": false, "net_moment_μB_per_formula_unit": 0.0, "site_moments_μB": {"Ce": [0.95, -0.95]}, "list_of_orders_from_another_structure_or_filling": [{"order": "spins opposed in all of the Ce–Ce pairs at 3.81 Å, all at 3.89 Å, half at 4.07 Å and all at 5.75 Å", "energy_meV_per_magnetic_atom": -65}, {"order": "spins opposed in all of the Ce–Ce pairs at 3.81 Å, all at 3.89 Å, half at 4.07 Å and none at 5.75 Å", "energy_meV_per_magnetic_atom": -64}, {"order": "the ground state's order (spins opposed in all of the Ce–Ce pairs at 3.81 Å, none at 3.89 Å, half at 4.07 Å and all at 5.75 Å)", "energy_meV_per_magnetic_atom": -63}, {"order": "spins opposed in all of the Ce–Ce pairs at 3.81 Å, none at 3.89 Å, half at 4.07 Å and none at 5.75 Å", "energy_meV_per_magnetic_atom": -59}, {"order": "parallel spins", "energy_meV_per_magnetic_atom": 0}]}, "structure": {"cell": {"a": 7.815, "c": 3.902}, "sites": [["Ce", "4g", 0.1749, 0.6749, 0], ["Pd", "4h", 0.3713, 0.8713, 0.5], ["Cd", "2b", 0, 0, 0.5]], "relaxed_in": "r²SCAN", "starting_structure": "a calculated one from the Materials Project"}, "ground_state": {"method": "r²SCAN", "program": "dft", "energy_above_hull_meV_per_atom": 0}, "notes_on_the_results": {"notes": ["By their coarse meshes of k-points, the list's energies can be several meV off.", "The magnetic order is undecided, since the lowest states are too close to rank with confidence. One of them has a net moment of 1.1 μB per formula unit, and the values are for another. Spins are opposed in all of the Ce–Ce pairs at 3.87 Å and in none at 3.90 Å. The spins form alternating (100) layers, 1.2 to 2.7 Å apart.", "This is the lowest state found from 12 collinear starts. The list's distances and energies, per Ce, are from rougher runs with fewer k-points, on the structure to which parallel spins first relaxed. With the two compared states relaxed and with the full k-points, this state lies 1.4 meV per Ce below parallel spins. The order that is lowest in the list ends 2.1 meV per Ce above this one. The list leaves out further states, from −33 up.", "Parallel spins gain 72 meV per Ce in another structure, to which an opposed order led, and the comparison allows for that. Much of that gain may come from another filling of the f orbitals, and not from the atoms' moves.", "A distortion to a lower symmetry strains the crystal by up to 0.3%, which is averaged out in the structure that is given.", "The list is from before parallel spins gained 72 meV per Ce, so its differences hold much of that gain, and aren't couplings of the spins."]}}